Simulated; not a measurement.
{"material": "amorphous Al₅₀Hf₃₉Sc₁₁ oxynitride with 47% N", "nominal_atomic_percent": {"Al": 21.08, "Hf": 16.44, "N": 27.19, "O": 30.66, "Sc": 4.64}, "how_its_cells_were_made": "The learned potential PET-MAD-S 1.6 cooled 6 melts of about 101 atoms (starting temperature 4200 to 4500 K) at 91 to 98 K/ps, with its pressure corrected to DFT's, to 45% of their starting temperature, and then to 300 K in a few ps. VASP, in r²SCAN+rVV10 without spin, then relaxed each glass's atoms and volume at 0 K. Springs kept the hot anions from pairing. So fast a quench leaves more disorder than a real glass has, and the composition may really crystallise or unmix.", "cell": "Number 6 of 6. One cell's values scatter about the glass's.", "atoms_in_the_cell": {"Al": 21, "Hf": 17, "N": 28, "O": 31, "Sc": 5}, "structure": {"method": "A learned potential's quench, last relaxed in r²SCAN+rVV10 by our DFT code.", "cubic_cell_side_angstrom": 10.611, "positions_angstrom": {"Al": [[1.15, 1.11, 2.66], [8.62, 6.49, 6.38], [4.06, 7.3, 0.86], [6.89, 8.04, 0.0], [7.16, 3.04, 7.0], [4.72, 4.49, 10.43], [1.07, 4.0, 1.93], [4.78, 6.85, 8.54], [1.9, 9.69, 0.33], [9.55, 4.95, 0.28], [10.27, 10.5, 5.14], [1.25, 6.88, 1.18], [4.56, 9.6, 9.4], [7.35, 5.36, 8.77], [3.65, 0.34, 4.43], [0.43, 4.81, 4.93], [7.51, 9.24, 6.45], [6.46, 5.74, 2.08], [9.28, 0.65, 7.43], [7.74, 0.72, 1.73], [3.52, 1.65, 10.26]], "Hf": [[9.25, 6.28, 3.33], [6.47, 8.22, 3.71], [9.27, 2.82, 4.07], [4.84, 10.14, 1.65], [4.14, 2.81, 2.98], [1.88, 10.55, 7.75], [0.86, 7.46, 6.46], [4.49, 1.64, 6.83], [7.14, 3.43, 0.62], [6.87, 0.94, 4.67], [4.21, 8.32, 6.0], [9.86, 3.89, 7.75], [3.35, 5.81, 3.78], [10.4, 1.75, 10.28], [6.72, 0.64, 9.07], [9.75, 8.98, 1.62], [3.04, 4.72, 6.73]], "N": [[2.19, 4.52, 4.95], [10.32, 4.42, 3.17], [8.55, 10.55, 5.71], [4.52, 8.56, 7.98], [0.41, 0.73, 6.66], [1.21, 8.73, 8.0], [5.88, 7.45, 1.57], [5.5, 4.26, 1.55], [0.7, 5.27, 0.58], [4.58, 6.14, 6.85], [4.52, 0.83, 8.88], [7.81, 4.95, 7.0], [10.42, 1.22, 3.87], [3.29, 10.5, 6.2], [4.99, 1.61, 4.63], [2.77, 7.03, 2.16], [3.87, 6.1, 10.02], [8.6, 2.26, 8.15], [10.3, 3.4, 5.81], [2.51, 1.61, 3.72], [4.21, 1.39, 1.35], [10.0, 6.3, 5.19], [6.34, 4.03, 9.53], [6.18, 9.7, 10.36], [3.59, 9.08, 0.3], [1.36, 5.48, 7.63], [2.52, 7.33, 5.17], [4.01, 9.46, 3.43]], "O": [[1.18, 10.05, 1.96], [3.37, 3.39, 9.97], [10.06, 0.12, 9.12], [0.93, 2.29, 1.34], [6.05, 9.55, 5.36], [8.13, 5.39, 1.31], [7.24, 5.97, 3.68], [7.61, 2.76, 5.27], [8.68, 8.2, 0.13], [2.74, 4.2, 2.4], [5.05, 7.03, 4.42], [4.82, 4.46, 4.16], [1.91, 0.63, 9.98], [9.34, 0.28, 1.2], [6.56, 6.89, 9.23], [0.58, 3.17, 9.15], [8.45, 8.26, 2.98], [0.48, 9.0, 4.87], [2.76, 2.69, 7.04], [0.15, 7.38, 2.48], [6.73, 10.26, 2.74], [7.67, 2.03, 2.88], [7.41, 7.59, 5.74], [9.07, 5.28, 9.26], [0.69, 8.34, 0.16], [9.47, 7.56, 7.46], [7.92, 9.83, 8.11], [9.21, 3.21, 0.47], [6.48, 1.22, 7.02], [7.12, 1.47, 0.27], [5.39, 3.54, 6.75]], "Sc": [[5.97, 5.31, 5.59], [2.05, 8.57, 3.54], [1.43, 2.18, 5.47], [1.92, 4.82, 9.53], [9.94, 8.68, 9.0]]}}, "density": {"method": "The volume that VASP's r²SCAN+rVV10 gave after the learned potential's quench.", "known_error": "It was 4% from the measured density (root mean square) in 45 oxide glasses and dense films.", "g_per_cm3": 6.55}, "thermal_conductivity": {"method": "Calculated by the harmonic theory of Allen and Feldman, in r²SCAN+rVV10 without spin, by our plane-wave PAW DFT code. That relaxed the cell's atoms again at its volume, to 0.003 eV/Å, and found its force constants by perturbation theory, at 500 eV and Γ. They were interpolated to 4×4×4 wavevectors, with the long-ranged forces of the Born charges. A mode's diffusivity sums its couplings to the others by the heat flux, and we gave that sum's delta function a Gaussian's standard deviation of 1.3 meV, which is four spacings of the lower half of the modes. The modes have Bose–Einstein statistics, and the structure is frozen at every temperature. Anharmonicity, the long free paths of sound waves, any electrons' heat and a film's interfaces are left out.", "known_error": "It usually reads low, and it failed its check on films. For about 55 bulk oxide glasses at room temperature, it gave a median 0.8 of the measured value, and 0.65 to 1.1 for eight in ten. About a quarter of those were measured as diffusivities, which we multiplied by our own heat capacities. For 19 oxide and nitride films the median was 0.8 too, but that range was 0.5 to 1.6, and it predicted the changes between one laboratory's films no better than assuming none. In–Zn and In–Ga–Zn oxides read 0.45 to 0.75, and no oxide of Hf or Zr could be checked. Other temperatures are nearly unchecked, and the cold values can be much lower still, as Si₃N₄'s was at 100 K.", "at_300_k_w_per_m_k": 0.83, "along_x_y_and_z_at_300_k_w_per_m_k": [0.806, 0.907, 0.777], "by_temperature_w_per_m_k": {"100 K": 0.345, "150 K": 0.513, "200 K": 0.649, "250 K": 0.753, "300 K": 0.83, "400 K": 0.93, "500 K": 0.988, "600 K": 1.02}}, "dielectric_response": {"method": "Perturbation theory in r²SCAN+rVV10 by our DFT code, on a shifted 2×2×2 mesh, with the ions' part from the harmonic modes at Γ. One soft mode can dominate that part in a cell.", "known_error": "These weren't themselves checked against measurements. In 356 oxide cells both constants were a median 2% above those of a method in VASP, whose static constant erred by about 25% against measured oxides. That one was 1.6 to 1.8 times too high for five of nine films with much La or Zr, and only 0.4 to 0.6 of the four highest measured constants, those of Nb₂O₅, SrTa₂O₆, LaLuO₃ and a bismuth borate.", "electronic_dielectric_constant": 4.9, "static_dielectric_constant": 18.9, "mean_born_charges_e": {"Al": 2.75, "Hf": 4.64, "N": -2.85, "O": -2.42, "Sc": 3.62}}, "run_times": ["r²SCAN+rVV10 relaxation, perturbation theory with a field and Allen–Feldman sums in our DFT code (102 atoms): 652 s on 16 vCPUs (AMD EPYC)."]}